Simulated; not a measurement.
{"series": "Selective deposition: H₂ [hydrogen] on what MoO₂Br₂ [dibromodioxomolybdenum] leaves on each surface", "what_changes": "the surface", "about": "These values are gathered from the members' own records, and the series may have further members that aren't given here. A pair of members is compared in the methods that have both. The methods disagree on it if two put it in opposite orders, each by more than any stated margin, and it's otherwise too close to tell if one is within that margin. Signs are counted likewise. A percentage is null where the mean size is within the margin. Agreement between methods doesn't show that they're right.", "quantities": [{"quantity": "the whole molecule's adsorption energy, in eV", "methods_and_checks": ["Plane-wave PAW DFT on slabs in the DFT code. Learned potentials proposed the structures, r²SCAN+rVV10 converged them, and any other method is a single point on those. Energies have no zero-point terms. The fastest of the searched reactions is taken for each member, by transition-state theory at 250 °C and 10 Pa, so its sort can change along the series. No rate can exceed the gas's collisions with a site. A star marks what is bound to the surface, and an amorphous face is one small patch, whose sites may not be typical. A product can fall back until its by-product leaves, or until a further step uses it up, which is assumed to take a second. An H atom that splits off an arriving molecule on a metal is assumed not to return. This method's transition states missed our check against measurements: r²SCAN+rVV10 put 18 of 19, mostly of small molecules on silicon and metals, lower against the gas than experiments do, and was off by 0.38 eV on average (76% of their mean size, or 3.7 decades in a rate at 250 °C), and rev-vdW-DF2 by 0.30 eV (59%). A second check judged r²SCAN+rVV10's mean errors by pass marks that we fixed beforehand. Its measurements are mostly of small molecules, and its desorptions mostly of weakly bound ones, near 200 K. The 55 free-energy barriers to desorption from metals were 22% off, mostly too high, which passes, but is no better than guessing one value for all (rev-vdW-DF2 was 30% off, mostly too low, and misses). Without Au and Ag r²SCAN+rVV10's error is 32%, which would miss. The 31 on bare oxides and graphite were 18% off, which passes (rev-vdW-DF2 was 29% off, and misses). The 20 prefactors of desorption were 1.5 decades off, mostly too high, which only just passes, but is no better than guessing one value for all. The 16 free-energy barriers to a first reaction on metals were 26% off, mostly too low, which misses (rev-vdW-DF2 was 26% off, mostly too low, and misses). The 14 free-energy barriers to a layer's decomposition on metals were 51% off, mostly too high, which misses, and is no better than guessing one value for all (rev-vdW-DF2 was 50% off, and misses). The worst was four times too high, in a perfect layer that left its fragments no free site, and 3 more layers gave no value. The 10 chances that a precursor reacts at a collision were 4.2 decades off, too high in 8, which misses, and is no better than guessing one value for all (rev-vdW-DF2 was 4.0 decades off, too high in 8, and misses). About half of those references are our estimates from the dose that saturates a face, whereas the calculation is for its best site. The 12 chances that H₂ or CH₄ reacts at a collision with a metal were 1.6 decades off, too high in 12, which passes (rev-vdW-DF2 was 1.0 decades off, too high in 10, and passes). The 43 full layers' densities were 27% off, which misses. On metals the outcome was right for 42 of 43 molecules that react on heating, and 18 of 27 that leave whole, which misses. Another 5 of its slowest cases hadn't ended. No rate was checked for a precursor of Mo, Ru or Hf, on a native oxide, or for any precursor on a layer. These are calculated steps on ideal slabs, and no forecast of whether or where a film grows, even where the methods agree. A rule that we built on such steps called 22 of 50 published cases of selective deposition rightly (44%), where always saying “no selectivity” gets 25."], "members": [{"member": "AlN(0001), with NH₂ on three in four of the top Al atoms and NH₃ on the rest", "note": "The fragment is taken as given. By r²SCAN+rVV10 at 250 °C and 10 Pa it forms at 10^0.4 s⁻¹ for each site. That first reaction has doubts of its own.", "r²SCAN+rVV10": -0.08, "rev-vdW-DF2": -0.08, "optB88-vdW": -0.11, "HSE06-D3(BJ)": -0.1, "ωB97M-V": -0.09}, {"member": "Cu₂O(100) with 5.6 bridging OH per nm² (a model of copper's native oxide)", "note": "The fragment is taken as given. By r²SCAN+rVV10 at 250 °C and 10 Pa it forms at 10^4.1 s⁻¹ for each site.", "r²SCAN+rVV10": -0.1, "rev-vdW-DF2": -0.1, "optB88-vdW": -0.12, "HSE06-D3(BJ)": -0.07}, {"member": "Si(100)-(2×1), with one H on each dimer atom", "note": "The fragment is taken as given. By r²SCAN+rVV10 at 250 °C and 10 Pa it forms at 10^-5.8 s⁻¹ for each site, and falls back at 10^-4.8 s⁻¹. Our H-terminated Si(100) is taken to keep all its H, but a dimer's loss of H₂ costs only 2.2 eV on average in r²SCAN+rVV10. So a hot face has some bare dimers, whose reactions are left out, and can outweigh those that are given.", "r²SCAN+rVV10": -0.05, "rev-vdW-DF2": -0.06, "optB88-vdW": -0.08, "HSE06-D3(BJ)": -0.09}, {"member": "TiN(111), with a full layer of O in the places of the next N, and H on one O in three", "note": "The fragment is taken as given. By r²SCAN+rVV10 at 250 °C and 10 Pa it forms at 10^1.6 s⁻¹ for each site. Our oxidised TiN ends in a closed, ordered layer, in which each O is bonded to three Ti, with no terminal OH or open Ti. In r²SCAN+rVV10 at 250 °C, eight inhibitors reacted 3 to 26 decades more slowly on it than on our amorphous TiO₂, so a real, disordered oxide on TiN may be far more reactive.", "r²SCAN+rVV10": -0.07, "rev-vdW-DF2": -0.07, "optB88-vdW": -0.1}, {"member": "a disordered RuO₂ layer on Ru(0001), with 3.8 OH per nm² (a model of ruthenium's native oxide)", "note": "The fragment is taken as given. By r²SCAN+rVV10 at 250 °C and 10 Pa it forms at 10^0.3 s⁻¹ for each site.", "r²SCAN+rVV10": -0.1, "rev-vdW-DF2": -0.1, "optB88-vdW": -0.12}, {"member": "amorphous Al₂O₃ with 7.2 OH per nm²", "note": "The fragment is taken as given. By r²SCAN+rVV10 at 250 °C and 10 Pa it forms at 10^4.1 s⁻¹ for each site.", "r²SCAN+rVV10": -0.12, "rev-vdW-DF2": -0.1, "optB88-vdW": -0.13, "HSE06-D3(BJ)": -0.13, "ωB97M-V": -0.13}, {"member": "amorphous HfO₂ with 6.7 OH per nm²", "note": "D3's coefficients for Mo switch near these structures, by a step of about 0.08 eV for each such atom, so HSE06-D3(BJ)'s values are less sure. The fragment is taken as given. By r²SCAN+rVV10 at 250 °C and 10 Pa it forms at 10^4.1 s⁻¹ for each site.", "r²SCAN+rVV10": -0.13, "rev-vdW-DF2": -0.11, "optB88-vdW": -0.15, "HSE06-D3(BJ)": -0.15, "ωB97M-V": -0.16}, {"member": "amorphous MoO₃ with 4.1 OH per nm² (a model of molybdenum's native oxide)", "note": "D3's coefficients for Mo switch near these structures, by a step of about 0.18 eV for each such atom, so HSE06-D3(BJ)'s values are less sure. The fragment is taken as given. By r²SCAN+rVV10 at 250 °C and 10 Pa it forms at 10^-2.0 s⁻¹ for each site. That first reaction has doubts of its own.", "r²SCAN+rVV10": -0.07, "rev-vdW-DF2": -0.07, "optB88-vdW": -0.1, "HSE06-D3(BJ)": -0.09}, {"member": "amorphous SiO₂ with 4.1 OH per nm²", "note": "The fragment is taken as given. By r²SCAN+rVV10 at 250 °C and 10 Pa it forms at 10^-0.5 s⁻¹ for each site.", "r²SCAN+rVV10": -0.13, "rev-vdW-DF2": -0.15, "optB88-vdW": -0.17, "HSE06-D3(BJ)": -0.17, "ωB97M-V": -0.14}, {"member": "amorphous Si₃N₄ with 4.3 NH₂ and 4.3 NH per nm²", "note": "The fragment is taken as given. By r²SCAN+rVV10 at 250 °C and 10 Pa it forms at 10^4.1 s⁻¹ for each site. That first reaction has doubts of its own.", "r²SCAN+rVV10": -0.1, "rev-vdW-DF2": -0.11, "optB88-vdW": -0.13, "HSE06-D3(BJ)": -0.13, "ωB97M-V": -0.12}, {"member": "amorphous Ta₂O₅ with 4.7 OH per nm²", "note": "The fragment is taken as given. By r²SCAN+rVV10 at 250 °C and 10 Pa it forms at 10^4.1 s⁻¹ for each site. That first reaction has doubts of its own.", "r²SCAN+rVV10": -0.1, "rev-vdW-DF2": -0.1, "optB88-vdW": -0.14, "HSE06-D3(BJ)": -0.13, "ωB97M-V": -0.12}, {"member": "amorphous TiO₂ with 4.1 OH per nm²", "note": "D3's coefficients for Mo switch near these structures, by a step of about 0.09 eV for each such atom, so HSE06-D3(BJ)'s values are less sure. The fragment is taken as given. By r²SCAN+rVV10 at 250 °C and 10 Pa it forms at 10^4.1 s⁻¹ for each site. That first reaction has doubts of its own.", "r²SCAN+rVV10": -0.09, "rev-vdW-DF2": -0.08, "optB88-vdW": -0.12, "HSE06-D3(BJ)": -0.12, "ωB97M-V": -0.11}, {"member": "amorphous WO₃ with 4.1 OH per nm² (a model of tungsten's native oxide)", "note": "D3's coefficients for W switch near these structures, by a step of about 0.12 eV for each such atom, so HSE06-D3(BJ)'s values are less sure. The fragment is taken as given. By r²SCAN+rVV10 at 250 °C and 10 Pa it forms at 10^0.5 s⁻¹ for each site.", "r²SCAN+rVV10": -0.1, "rev-vdW-DF2": -0.11, "optB88-vdW": -0.14, "HSE06-D3(BJ)": -0.15, "ωB97M-V": -0.12}, {"member": "hydroxylated monoclinic ZrO₂(-111), with 4.5 bridging OH per nm²", "note": "D3's coefficients for Mo switch near these structures, by a step of about 0.10 eV for each such atom, so HSE06-D3(BJ)'s values are less sure. The fragment is taken as given. By r²SCAN+rVV10 at 250 °C and 10 Pa it forms at 10^4.1 s⁻¹ for each site.", "r²SCAN+rVV10": -0.19, "rev-vdW-DF2": -0.15, "optB88-vdW": -0.18, "HSE06-D3(BJ)": -0.2, "ωB97M-V": -0.2}, {"member": "methylated amorphous SiO₂ (a model of SiOCH), with 2.8 Si–CH₃ and 1.4 OH per nm²", "note": "The fragment is taken as given. By r²SCAN+rVV10 at 250 °C and 10 Pa it forms at 10^-2.4 s⁻¹ for each site.", "r²SCAN+rVV10": -0.04, "rev-vdW-DF2": -0.06, "optB88-vdW": -0.09, "HSE06-D3(BJ)": -0.08, "ωB97M-V": -0.07}, {"member": "β-Si₃N₄(0001) with 6.0 OH and 6.0 NH per nm²", "note": "The fragment is taken as given. By r²SCAN+rVV10 at 250 °C and 10 Pa it forms at 10^-1.7 s⁻¹ for each site.", "r²SCAN+rVV10": -0.08, "rev-vdW-DF2": -0.06, "optB88-vdW": -0.09, "HSE06-D3(BJ)": -0.1, "ωB97M-V": -0.1}]}, {"quantity": "the energy of the fastest reaction's top, from the reactants, in eV"}, {"quantity": "the fastest reaction's barrier from the bound molecule, in eV", "methods_and_checks": ["Plane-wave PAW DFT on slabs in the DFT code. Learned potentials proposed the structures, r²SCAN+rVV10 converged them, and any other method is a single point on those. Energies have no zero-point terms. The fastest of the searched reactions is taken for each member, by transition-state theory at 250 °C and 10 Pa, so its sort can change along the series. No rate can exceed the gas's collisions with a site. A star marks what is bound to the surface, and an amorphous face is one small patch, whose sites may not be typical. A product can fall back until its by-product leaves, or until a further step uses it up, which is assumed to take a second. An H atom that splits off an arriving molecule on a metal is assumed not to return. This method's transition states missed our check against measurements: r²SCAN+rVV10 put 18 of 19, mostly of small molecules on silicon and metals, lower against the gas than experiments do, and was off by 0.38 eV on average (76% of their mean size, or 3.7 decades in a rate at 250 °C), and rev-vdW-DF2 by 0.30 eV (59%). A second check judged r²SCAN+rVV10's mean errors by pass marks that we fixed beforehand. Its measurements are mostly of small molecules, and its desorptions mostly of weakly bound ones, near 200 K. The 55 free-energy barriers to desorption from metals were 22% off, mostly too high, which passes, but is no better than guessing one value for all (rev-vdW-DF2 was 30% off, mostly too low, and misses). Without Au and Ag r²SCAN+rVV10's error is 32%, which would miss. The 31 on bare oxides and graphite were 18% off, which passes (rev-vdW-DF2 was 29% off, and misses). The 20 prefactors of desorption were 1.5 decades off, mostly too high, which only just passes, but is no better than guessing one value for all. The 16 free-energy barriers to a first reaction on metals were 26% off, mostly too low, which misses (rev-vdW-DF2 was 26% off, mostly too low, and misses). The 14 free-energy barriers to a layer's decomposition on metals were 51% off, mostly too high, which misses, and is no better than guessing one value for all (rev-vdW-DF2 was 50% off, and misses). The worst was four times too high, in a perfect layer that left its fragments no free site, and 3 more layers gave no value. The 10 chances that a precursor reacts at a collision were 4.2 decades off, too high in 8, which misses, and is no better than guessing one value for all (rev-vdW-DF2 was 4.0 decades off, too high in 8, and misses). About half of those references are our estimates from the dose that saturates a face, whereas the calculation is for its best site. The 12 chances that H₂ or CH₄ reacts at a collision with a metal were 1.6 decades off, too high in 12, which passes (rev-vdW-DF2 was 1.0 decades off, too high in 10, and passes). The 43 full layers' densities were 27% off, which misses. On metals the outcome was right for 42 of 43 molecules that react on heating, and 18 of 27 that leave whole, which misses. Another 5 of its slowest cases hadn't ended. No rate was checked for a precursor of Mo, Ru or Hf, on a native oxide, or for any precursor on a layer. These are calculated steps on ideal slabs, and no forecast of whether or where a film grows, even where the methods agree. A rule that we built on such steps called 22 of 50 published cases of selective deposition rightly (44%), where always saying “no selectivity” gets 25."], "members": [{"member": "AlN(0001), with NH₂ on three in four of the top Al atoms and NH₃ on the rest", "note": "MoO₂Br* + H₂ → MoHO₂* + HBr. Its top has no imaginary vibration among the atoms that were moved, so it's very flat, or needs more of the face to move. At its path's end the HBr has given its proton to another atom, so its desorption energy includes its forming again. Where a top has no imaginary vibration, its softest one is taken as the reaction's. The fragment is taken as given. By r²SCAN+rVV10 at 250 °C and 10 Pa it forms at 10^0.4 s⁻¹ for each site. That first reaction has doubts of its own.", "r²SCAN+rVV10": 1.46, "rev-vdW-DF2": 1.48, "optB88-vdW": 1.56, "HSE06-D3(BJ)": 1.41, "ωB97M-V": 1.66}, {"member": "Cu₂O(100) with 5.6 bridging OH per nm² (a model of copper's native oxide)", "note": "MoO₂Br* + H₂ → MoHO₂* + HBr. The fragment is taken as given. By r²SCAN+rVV10 at 250 °C and 10 Pa it forms at 10^4.1 s⁻¹ for each site.", "r²SCAN+rVV10": 1.43, "rev-vdW-DF2": 1.46, "optB88-vdW": 1.5, "HSE06-D3(BJ)": 1.49}, {"member": "Si(100)-(2×1), with one H on each dimer atom", "note": "MoHOBr₂* + H₂ → MoH₂OBr* + HBr. The fragment is taken as given. By r²SCAN+rVV10 at 250 °C and 10 Pa it forms at 10^-5.8 s⁻¹ for each site, and falls back at 10^-4.8 s⁻¹. Our H-terminated Si(100) is taken to keep all its H, but a dimer's loss of H₂ costs only 2.2 eV on average in r²SCAN+rVV10. So a hot face has some bare dimers, whose reactions are left out, and can outweigh those that are given.", "r²SCAN+rVV10": 0.83, "rev-vdW-DF2": 0.92, "optB88-vdW": 1.01, "HSE06-D3(BJ)": 0.78}, {"member": "TiN(111), with a full layer of O in the places of the next N, and H on one O in three", "note": "MoO₂Br* + H₂ → MoHOBr(OH)*. A stretch of its way has no located saddle, and a higher one may lie there. The fragment is taken as given. By r²SCAN+rVV10 at 250 °C and 10 Pa it forms at 10^1.6 s⁻¹ for each site. Our oxidised TiN ends in a closed, ordered layer, in which each O is bonded to three Ti, with no terminal OH or open Ti. In r²SCAN+rVV10 at 250 °C, eight inhibitors reacted 3 to 26 decades more slowly on it than on our amorphous TiO₂, so a real, disordered oxide on TiN may be far more reactive.", "r²SCAN+rVV10": 1.36, "rev-vdW-DF2": 1.34, "optB88-vdW": 1.42}, {"member": "a disordered RuO₂ layer on Ru(0001), with 3.8 OH per nm² (a model of ruthenium's native oxide)", "note": "MoO₂Br* + H₂ → MoHO₂* + HBr. Another reaction is quicker, but mostly turns back (MoO₂Br* + H₂ → MoHOBr(OH)*). The fragment is taken as given. By r²SCAN+rVV10 at 250 °C and 10 Pa it forms at 10^0.3 s⁻¹ for each site.", "r²SCAN+rVV10": 1.42, "rev-vdW-DF2": 1.37, "optB88-vdW": 1.42}, {"member": "amorphous Al₂O₃ with 7.2 OH per nm²", "note": "MoO₂Br* + H₂ → MoHO₂* + HBr. The fragment is taken as given. By r²SCAN+rVV10 at 250 °C and 10 Pa it forms at 10^4.1 s⁻¹ for each site.", "r²SCAN+rVV10": 1.68, "rev-vdW-DF2": 1.66, "optB88-vdW": 1.71, "HSE06-D3(BJ)": 1.66, "ωB97M-V": 1.85}, {"member": "amorphous HfO₂ with 6.7 OH per nm²", "note": "MoO₂Br* + H₂ → MoHO₂* + HBr. In r²SCAN+rVV10 its products lie 0.40 eV above that top, which can matter more to its rate. D3's coefficients for Mo switch near these structures, by a step of about 0.08 eV for each such atom, so HSE06-D3(BJ)'s values are less sure. The fragment is taken as given. By r²SCAN+rVV10 at 250 °C and 10 Pa it forms at 10^4.1 s⁻¹ for each site.", "r²SCAN+rVV10": 1.21, "rev-vdW-DF2": 1.12, "optB88-vdW": 1.18, "HSE06-D3(BJ)": 1.22, "ωB97M-V": 1.47}, {"member": "amorphous MoO₃ with 4.1 OH per nm² (a model of molybdenum's native oxide)", "note": "MoO₂Br* + H₂ → MoHO₂* + HBr. D3's coefficients for Mo switch near these structures, by a step of about 0.18 eV for each such atom, so HSE06-D3(BJ)'s values are less sure. The fragment is taken as given. By r²SCAN+rVV10 at 250 °C and 10 Pa it forms at 10^-2.0 s⁻¹ for each site. That first reaction has doubts of its own.", "r²SCAN+rVV10": 1.28, "rev-vdW-DF2": 1.31, "optB88-vdW": 1.37, "HSE06-D3(BJ)": 1.28}, {"member": "amorphous Si₃N₄ with 4.3 NH₂ and 4.3 NH per nm²", "note": "MoO₂Br* + H₂ → MoHO₂* + HBr. At its path's end the HBr has given its proton to another atom, so its desorption energy includes its forming again. In r²SCAN+rVV10 its products lie 0.47 eV above that top, which can matter more to its rate. The fragment is taken as given. By r²SCAN+rVV10 at 250 °C and 10 Pa it forms at 10^4.1 s⁻¹ for each site. That first reaction has doubts of its own.", "r²SCAN+rVV10": 1.08, "rev-vdW-DF2": 1.13, "optB88-vdW": 1.17, "HSE06-D3(BJ)": 1.03, "ωB97M-V": 1.14}, {"member": "amorphous Ta₂O₅ with 4.7 OH per nm²", "note": "MoO₂Br* + H₂ → MoHO₂* + HBr. The fragment is taken as given. By r²SCAN+rVV10 at 250 °C and 10 Pa it forms at 10^4.1 s⁻¹ for each site. That first reaction has doubts of its own.", "r²SCAN+rVV10": 1.53, "rev-vdW-DF2": 1.54, "optB88-vdW": 1.59, "HSE06-D3(BJ)": 1.57, "ωB97M-V": 1.72}, {"member": "amorphous TiO₂ with 4.1 OH per nm²", "note": "MoO₂Br* + H₂ → MoHO₂* + HBr. D3's coefficients for Mo switch near these structures, by a step of about 0.09 eV for each such atom, so HSE06-D3(BJ)'s values are less sure. The fragment is taken as given. By r²SCAN+rVV10 at 250 °C and 10 Pa it forms at 10^4.1 s⁻¹ for each site. That first reaction has doubts of its own.", "r²SCAN+rVV10": 1.19, "rev-vdW-DF2": 1.22, "optB88-vdW": 1.25, "HSE06-D3(BJ)": 1.29, "ωB97M-V": 1.37}, {"member": "amorphous WO₃ with 4.1 OH per nm² (a model of tungsten's native oxide)", "note": "MoO₂Br* + H₂ → MoHO₂* + HBr. In r²SCAN+rVV10 its products lie 0.35 eV above that top, which can matter more to its rate. D3's coefficients for W switch near these structures, by a step of about 0.12 eV for each such atom, so HSE06-D3(BJ)'s values are less sure. The fragment is taken as given. By r²SCAN+rVV10 at 250 °C and 10 Pa it forms at 10^0.5 s⁻¹ for each site.", "r²SCAN+rVV10": 1.05, "rev-vdW-DF2": 1.09, "optB88-vdW": 1.14, "HSE06-D3(BJ)": 1.01, "ωB97M-V": 1.09}, {"member": "hydroxylated monoclinic ZrO₂(-111), with 4.5 bridging OH per nm²", "note": "MoO₂Br* + H₂ → MoHO₂* + HBr. In r²SCAN+rVV10 its products lie 0.22 eV above that top, which can matter more to its rate. D3's coefficients for Mo switch near these structures, by a step of about 0.10 eV for each such atom, so HSE06-D3(BJ)'s values are less sure. The fragment is taken as given. By r²SCAN+rVV10 at 250 °C and 10 Pa it forms at 10^4.1 s⁻¹ for each site.", "r²SCAN+rVV10": 1.68, "rev-vdW-DF2": 1.67, "optB88-vdW": 1.73, "ωB97M-V": 1.85}, {"member": "methylated amorphous SiO₂ (a model of SiOCH), with 2.8 Si–CH₃ and 1.4 OH per nm²", "note": "MoO₂Br* + H₂ → MoHO₂* + HBr. The fragment is taken as given. By r²SCAN+rVV10 at 250 °C and 10 Pa it forms at 10^-2.4 s⁻¹ for each site.", "r²SCAN+rVV10": 1.49, "rev-vdW-DF2": 1.5, "optB88-vdW": 1.56, "HSE06-D3(BJ)": 1.5, "ωB97M-V": 1.58}, {"member": "β-Si₃N₄(0001) with 6.0 OH and 6.0 NH per nm²", "note": "MoO₂Br* + H₂ → MoHO₂* + HBr. The fragment is taken as given. By r²SCAN+rVV10 at 250 °C and 10 Pa it forms at 10^-1.7 s⁻¹ for each site.", "r²SCAN+rVV10": 1.4, "rev-vdW-DF2": 1.46, "optB88-vdW": 1.52, "HSE06-D3(BJ)": 1.38}]}, {"quantity": "the fastest reaction's effective free-energy barrier G at 250 °C and 10 Pa, in eV, such that its rate for a site is (kT/h) exp(−G/kT)"}]}